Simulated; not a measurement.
{"formula": "K2Te2", "space_group": "P-62m", "property": "piezoelectric response", "method": {"name": "r²SCAN+rVV10, from the Berry phases and stresses of strained cells, the Born charges and the vibrations at Γ, at 0 K, with the response to a field in r²SCAN", "program": "dft", "known_error": "In our tests of r²SCAN on three crystals like wurtzite, d₃₃ was 2 to 20% from the measured one, and a soft crystal's coefficients, or those whose electrons' and atoms' parts largely cancel, can be much further off."}, "notes": ["The coefficients are the independent ones of one domain, in Voigt's notation, with x along a and y in the plane of a and b. e is for a held strain, and d for a free crystal. Both change sign in the inverted crystal.", "The values leave out spin–orbit coupling.", "The remaining notes are on the crystal's structure and ground state.", "A real form can lie above another if it is made at high pressure or temperature. DFT can also misrank two forms, as r²SCAN puts rutile above anatase, and hcp Co above bcc.", "With spin–orbit coupling a gap in r²SCAN+rVV10 is usually too narrow, so it needn't be nearer the real one than the gap without."], "caution": "Some of these results are doubtful; see the notes after them.", "values": {"largest_longitudinal_e_C_per_m2": 0.02, "largest_longitudinal_d_pC_per_N": 1.4, "largest_shear_d_pC_per_N": 2.8, "size_of_hydrostatic_d_pC_per_N": 0.0, "largest_longitudinal_g_mV_m_per_N": 32.6, "largest_thickness_coupling_k2_percent": 0.0, "largest_shear_thickness_coupling_k2_percent": 0.1, "largest_clamped_film_e31f_C_per_m2": 0.02, "largest_harvesting_figure_GPa": 0.01, "e_C_per_m2": {"e11": -0.02}, "d_pC_per_N": {"d11": -1.4}, "elastic_constants_GPa": {"C11": 25.8, "C12": 14.1, "C13": 8.0, "C33": 26.9, "C44": 8.7}}, "structure": {"cell": {"a": 9.464, "c": 6.473}, "sites": [["K", "3f", 0.3198, 0, 0], ["K", "3g", 0.6536, 0, 0.5], ["Te", "2e", 0, 0, 0.284], ["Te", "4h", "1/3", "2/3", 0.2172]], "relaxed_in": "r²SCAN+rVV10", "starting_structure": "a calculated one from the Materials Project"}, "ground_state": {"method": "r²SCAN+rVV10", "program": "dft", "energy_above_hull_meV_per_atom": 22, "magnetic_order": "none"}, "notes_on_the_results": {"notes": ["The longitudinal e is largest in size along a, at −0.02 C/m². Of that, 0.00 comes from the electrons with the atoms held, and −0.02 from the atoms' shifts.", "A plate's most nearly longitudinal thickness vibration has a coupling k² of under 0.1%, however the plate is cut. A shear thickness vibration's k² is up to 0.1%, with the normal along the lattice's [1 −1 0]. Its motion is along (x, y, z) = (0.50, 0.87, 0.00), with an e of 0.02 C/m² in size and a stiffness at zero field of 5.9 GPa. The static permittivity along that normal is 4.8.", "In a film that its substrate holds in the plane, the transverse coefficient e₃₁,f, which is the charge on its faces for a stretch in the plane, is up to 0.02 C/m² in size, with the film's normal along a. The harvesting figure e₃₁,f²/ε is under 0.1 GPa.", "In size, the largest longitudinal d is 1.4 pC/N, along a. The largest voltage coefficient g of a plate with electrodes on its faces, which is d over the free crystal's permittivity, both along its normal, is 32.6 mV m/N, along a. The largest shear coefficient of any cut is 2.8 pC/N in size, with the field along the lattice's [1 −1 0], and the shear in a plane that contains the field. The crystal isn't polar, so an equal pressure on all sides gives no polarisation.", "No total e here reaches 0.1 C/m², and two programs' values can differ by 0.02 C/m², so e and the figures that follow from it are rough.", "A run warned that its k-mesh is coarse for the Berry phase, since the states at two neighbouring points overlap by only 0.77. So e and the figures that follow from it may be off, by an amount that we haven't tested.", "The remaining notes are on the crystal's structure and ground state.", "The crystal lies 22 meV per atom above another structure of this formula, one built by analogy with a form of RbTe, in space group Pbam.", "In r²SCAN+rVV10, a gap as narrow as this crystal's is often half the real one, or less."]}, "run_times": {"this_property": ["r²SCAN+rVV10 finite-difference Γ-point phonons with their ground state (12 atoms, 80 k-points): 82 s on 16 vCPUs (Intel Xeon).", "r²SCAN DFPT permittivity and Born charges with their ground state (12 atoms, 80 k-points, 324-point k-mesh for the density and further k-points of its own for the field's response): 4.2 min on 16 vCPUs (Intel Xeon).", "r²SCAN+rVV10 single point with Berry-phase polarisation, 3 runs (12 atoms, 80 k-points): 26 s each on 4 vCPUs (Intel Xeon), summing to 78 s.", "r²SCAN+rVV10 single point with Berry-phase polarisation, 2 runs (12 atoms, 80 k-points): 17 to 19 s each on 16 vCPUs (Intel Xeon).", "Together these used 1.7 vCPU-hours."]}}